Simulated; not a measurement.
{"formula": "C7H6O2", "space_group": "P2_1/c", "property": "effective masses", "method": {"name": "r²SCAN+rVV10 without spin–orbit coupling or phonons, as the bare bands' conductivity masses, averaged over each edge's carriers at 300 K", "program": "The DFT code and BoltzTraP2 26.3.1"}, "notes": ["A carrier's mass is the harmonic mean over directions.", "The distance to the next band is the least at one k-point, among the states within 0.1 eV of the edge.", "Values are capped at 50 mₑ. A heavier mass is only rough, and the interpolation's noise can make it far too light.", "Coordinates of k are in the reciprocal axes of the conventional cell.", "The remaining notes are on the crystal's structure and ground state.", "In a crystal of molecules, the gap in r²SCAN+rVV10 was typically 35 to 45% narrower than by G₀W₀ in our tests."], "caution": "Some of these results are doubtful; see the notes after them.", "values": {"electron_mass_mₑ": 17, "electron_masses_by_direction_mₑ": {"along c": 8.4, "along b": 20, "normal to the bc plane": "over 50"}, "electron_density_of_states_mass_mₑ": 16, "effective_density_of_conduction_states_at_300_K_per_cm3": 1.6e+21, "conduction_bottom_at": "near k = (0.01, 0, 0.42)", "distance_to_the_next_conduction_band_eV": 0.0, "hole_mass_mₑ": 16, "hole_masses_by_direction_mₑ": {"at 3° from [101]": 8.6, "along [10−1]": 16, "along b": "over 50"}, "hole_density_of_states_mass_mₑ": 16, "effective_density_of_valence_states_at_300_K_per_cm3": 1.7e+21, "valence_top_at": "near k = (0.37, 0.08, 0.09)", "distance_to_the_next_valence_band_eV": 0.0}, "structure": {"cell": {"a": 6.246, "b": 13.681, "c": 6.619, "beta": 103.24}, "sites": [["C", "4e", 0.0017, 0.2234, 0.1074], ["C", "4e", 0.0504, 0.125, 0.1207], ["C", "4e", 0.118, 0.1044, 0.6341], ["C", "4e", 0.1705, 0.2069, 0.6457], ["C", "4e", 0.2711, 0.0956, 0.1734], ["C", "4e", 0.3927, 0.2377, 0.6974], ["C", "4e", 0.4417, 0.1626, 0.2116], ["H", "4e", 0.0583, 0.5852, 0.9049], ["H", "4e", 0.0799, 0.571, 0.4061], ["H", "4e", 0.1673, 0.7487, 0.4321], ["H", "4e", 0.3106, 0.0184, 0.1851], ["H", "4e", 0.3886, 0.6385, 0.2469], ["H", "4e", 0.481, 0.1071, 0.7128], ["O", "4e", 0.2583, 0.0387, 0.6645], ["O", "4e", 0.4442, 0.672, 0.767]], "relaxed_in": "r²SCAN+rVV10", "starting_structure": "a measured one from the Crystallography Open Database"}, "ground_state": {"method": "r²SCAN+rVV10", "program": "dft", "energy_above_hull_meV_per_atom": 215, "magnetic_order": "none"}, "notes_on_the_results": {"notes": ["Electrons, whose edge lies at a point near k = (0.01, 0, 0.42): 8.43 mₑ along c, 20.5 along b and 72 normal to the bc plane, with a harmonic mean of 16.5. Their density-of-states mass, with all bands and valleys, is 15.7 mₑ. At the edge's own wavevector, the next band lies 0.02 eV higher. Among the states within 0.1 eV of the edge, that vertical distance falls to zero.", "Holes, whose edge lies at a point near k = (0.37, 0.08, 0.09): 8.59 mₑ at 3° from [101], 16.5 along [10−1] and 110 along b, with a harmonic mean of 16.2. Their density-of-states mass, with all bands and valleys, is 16.4 mₑ. At the edge's own wavevector, the next band lies 0.01 eV lower. Among the states within 0.1 eV of the edge, that vertical distance falls to zero.", "HSE06 puts the valence top at zone-boundary point k = (0.5, 0, 0), so the holes' masses may differ from these.", "The remaining notes are on the crystal's structure and ground state.", "Its volume ends 8% smaller than in the measured structure from which it began. The calculation leaves out thermal and zero-point expansion."], "on_the_method": {"known_error": "We have no test on crystals of molecules or on bands as narrow as its electrons' and holes', whose masses depend strongly on the functional, and whose real carriers often hop as small polarons."}}, "run_times": {"this_property": ["r²SCAN+rVV10 single point with band energies, 6 runs (60 atoms, 18 k-points): from 9 s (bands at 2 k-points) to 67 s (bands at 320 k-points) on 16 vCPUs (Intel Xeon), summing to 3.5 min.", "BoltzTraP2, band interpolation and Boltzmann transport (60 atoms, 10 bands, 209 irreducible k-points): 3 s on 4 vCPUs (Intel Xeon).", "Together these used 57 vCPU-minutes."]}}